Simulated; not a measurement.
{"formula": "CdS", "space_group": "P6_3mc", "property": "surface energy and band edges", "of": {"face": "(1 0 -1 1)", "terminations": ["half a plane of Cd, with S at 0.65 Å beneath it as cut", "half a plane of Cd, with S at 0.79 Å and S at 1.08 Å beneath it as cut"]}, "method": {"name": "r²SCAN+rVV10 on a slab", "program": "dft"}, "notes": ["The cut leaves half of one plane on each side, and a face that ends in a whole plane can have very different values.", "The cut breaks 8.7 Cd–S (2.53 to 2.54 Å) bonds per nm², for the two new faces together.", "The slab's two sides differ, so its energy and stress are their means, and any pair of numbers is in the order of the terminations.", "The slab is bare and stoichiometric. A learned potential (PET-OMat) chose its cut.", "The remaining notes are on the crystal's structure and ground state.", "A crystal with this formula and space group has been made, but this one began from another, predicted structure, and needn't have the same arrangement of atoms.", "The gap in r²SCAN+rVV10 is typically 20 to 30% too narrow, by our tests."], "caution": "Some of these results are doubtful; see the notes after them.", "values": {"mean_surface_energy_J_per_m2": null, "ionisation_energy_eV": null, "electron_affinity_eV": null}, "structure": {"cell": {"a": 4.141, "c": 13.489}, "sites": [["Cd", "2a", 0, 0, 0], ["Cd", "2b", "1/3", "2/3", 0.2502], ["S", "2a", 0, 0, 0.188], ["S", "2b", "1/3", "2/3", 0.4382]], "relaxed_in": "r²SCAN+rVV10", "starting_structure": "a calculated one from the Alexandria database", "slab": {"atoms": 80, "thickness_A": 17.3, "surface_cell": {"a": 8.28, "b": 14.11, "gamma": 81.6}}}, "ground_state": {"method": "r²SCAN+rVV10", "program": "dft", "energy_above_hull_meV_per_atom": 0, "magnetic_order": "none"}, "notes_on_the_results": {"notes": ["As cut, the slab has an electric field inside, from a polar cut or from charge that passes between its sides, and it wasn't relaxed. Another termination of this face needn't have one. Such a field tilts a slab's levels, and makes its energy depend on its thickness. So its figures are unreliable, and none is given as a value."], "on_the_method": {"known_error": "None applies, since it gives no value."}}, "run_times": {"this_property": ["The learned potential PET-OMat, first guess at the structure, which DFT may not use (8 atoms): 11 s on 4 vCPUs (AMD EPYC).", "The learned potential PET-OMat, screening and relaxations of candidate slabs, 3 runs (at most 128 atoms): from 44 s (1 face) to 6.5 min (14 faces) on 16 vCPUs, summing to 8.3 min.", "r²SCAN+rVV10 relaxation in a fixed cell, 9 runs (cell with vacuum): from 30 s (24 atoms, 8 k-points, 5 steps) to 1.9 min (40 atoms, 27 k-points, 3 steps) on 16 vCPUs (AMD EPYC), summing to 8.4 min.", "r²SCAN+rVV10 single point, 13 runs: from 18 s (24 atoms, 10 k-points, cell with vacuum) to 4.6 min (80 atoms, 28 k-points, cell with vacuum) on 16 vCPUs (AMD EPYC), summing to 17 min.", "r²SCAN+rVV10 single point, 9 runs: from 10 s (8 atoms, 72 k-points) to 58 s (24 atoms, 10 k-points, cell with vacuum) on 4 vCPUs (AMD EPYC), summing to 4.1 min.", "r²SCAN+rVV10 single point with band energies, 4 runs (cell with vacuum): from 78 s (40 atoms, 10 k-points, bands at 21 k-points) to 3.1 min (40 atoms, 56 k-points, bands at 24 k-points) on 16 vCPUs (AMD EPYC), summing to 8.3 min.", "r²SCAN+rVV10 single point with band energies, 2 runs (8 atoms, bands at 1 k-point): 8 s (72 k-points) and 8 s (50 k-points) on 4 vCPUs (AMD EPYC).", "HSE06 single point (8 atoms, 72 k-points): 14 s on 16 vCPUs (AMD EPYC).", "HSE06 single point, 4 runs (cell with vacuum): from 3.1 min (24 atoms, 3 k-points) to 14 min (24 atoms, 10 k-points) on 16 vCPUs (AMD EPYC), summing to 27 min.", "Together these used 19 vCPU-hours.", "These runs were for 5 cuts of its faces together."]}}